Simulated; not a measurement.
{"formula": "SrIrGa5", "space_group": "P4/mmm", "property": "optical response and colour of a metal", "method": {"name": "r²SCAN", "program": "dft", "known_error": "In our tests on 21 metals, its reflectance near 633 nm missed the measured one by 4 percentage points in the median, but by 19 to 28 in copper, TiN and AuAl₂, and in an earlier test by 38 in VN."}, "notes": ["The spectrum is that of independent particles, without local fields or spin–orbit coupling. The free electrons' damping isn't calculated, but taken as 0.1 eV. The transitions between bands are smeared by 0.1 eV, and their lifetimes, which would smooth peaks and dips, are left out.", "A reflectance is a flat surface's at normal incidence, and the colour is that of its mirror reflection in daylight. They and ε are means over polarisations. The film is free-standing and has that mean ε, and the sunlight is AM1.5G. The sphere is far smaller than the wavelength, and a value for a range is a mean over photon energy.", "The lowest plasmon is taken as the first energy at which ε₁ rises through zero with an ε₂ under 2, or under 5 if that zero is sharp. The strongest peak of energy loss can lie far higher. Over 8 eV ε₁ often grazes zero, so the plasmon can be many eV wide, and another zero could have counted. Its energy hasn't been tested against measurement."], "structure": {"cell": {"a": 4.415, "c": 7.008}, "sites": [["Sr", "1a", 0, 0, 0], ["Ir", "1b", 0, 0, 0.5], ["Ga", "1c", 0.5, 0.5, 0], ["Ga", "4i", 0, 0.5, 0.3116]], "relaxed_in": "r²SCAN", "starting_structure": "a calculated one from the Alexandria database"}, "values": {"unscreened_plasma_energy_of_free_electrons_eV": 5.06, "least_unscreened_plasma_energy_over_polarisations_eV": 4.89, "polarisation_of_plasmon_and_onset": "none, as they are those of the mean ε", "lowest_plasmon_eV": 13.62, "interband_onset_eV": null, "reflectance_percent": {"450 nm": 56, "550 nm": 60, "633 nm": 66, "650 nm": 67}, "permittivity_at_633_nm": {"ε1": -11, "ε2": 20}, "interband_ε2": {"0.5 eV": 32, "0.75 eV": 30, "1 eV": 31, "1.25 eV": 39, "1.5 eV": 35, "2 eV": 18, "3 eV": 12, "5 eV": 6.6}, "plasmonic_quality_−ε1/ε2_at_633_nm": 0.54, "colour_CIELAB": {"L*": 82, "a*": 0, "b*": 4, "C*": 4}, "sunlight_absorbed_by_an_opaque_piece_percent": 37, "daylight_through_a_10_nm_film_percent": 23, "width_of_hyperbolic_range_eV": 0.0, "absorption_of_a_small_sphere_in_water_um2_per_um3": {"400 to 700 nm": 17, "700 to 1350 nm": 4.0}, "mean_interband_ε2_from_800_to_2500_nm": 34}, "ground_state": {"method": "r²SCAN", "program": "dft", "energy_above_hull_meV_per_atom": 125, "magnetic_order": "none"}, "notes_on_the_results": {"notes": ["The free electrons' plasma energy is 5.06 eV (5.1 across c and 4.9 along c). The mean ε₁ first rises through zero at 0.94 eV, but with an ε₂ of 33 that is too damped to count as a plasmon. The lowest zero that is sharp, or has little loss, is the plasmon at 13.62 eV.", "Up to 8 eV, the mean ε₂ of the transitions between bands has a local peak of 40 at 1.3 eV. It is already over 1 at 0.3 eV, the lowest energy that is looked at, so no onset is given. A clear window, in which it stays under 1 just above the plasmon, is looked for only where the plasmon lies under 5 eV.", "At 633 nm, depending on the polarisation, it reflects 65% across c and 68% along c, a contrast of 2 points by the unrounded values.", "The absorption of a small sphere of it in water has no strong, clear peak between 0.5 and 5 eV, but rises to 87 μm² per μm³ by 5 eV. The sphere's plasmon needs ε₁ near −3.5 and a small ε₂.", "From 3.83 eV to 4.35 eV, ε₁ is negative for one polarisation and positive for another, and that is the widest of several such stretches. But to count as hyperbolic it has to be larger in size than ε₂ in both, and no such range is 0.05 eV wide. Within that stretch it comes nearest at 3.96 eV, where ε is 0.39 + 8.3i across c and −6.9 + 9.4i along c."]}, "run_times": {"this_property": ["r²SCAN single point with independent-particle optics (7 atoms, 432 k-points, 98 bands, k·p interpolation between the k-points): 2.2 min on 4 vCPUs (Intel Xeon)."]}}